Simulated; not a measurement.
{"formula": "HoHSe", "space_group": "P-6m2", "property": "second-order optical susceptibility", "method": {"name": "r²SCAN perturbation theory to third order, for the electrons at low frequency with the ions held", "program": "Our DFT code, with our own scripts for the figures over directions", "known_error": "In our tests on 17 crystals with gaps over 1.5 eV in r²SCAN, a main entry was typically 15% from the one measured with infrared light and at worst 3 times it, in NaNO₂, and small entries were far rougher."}, "notes": ["The response has local fields but no excitons, and keeps r²SCAN's own gap, which is about 2.0 eV on its k-mesh, though a mesh can miss the band edges.", "d is half of χ⁽²⁾, in Voigt's notation with x along a and z along c. Symmetry, and Kleinman's at low frequency, gives the entries that aren't listed, and all change sign in the inverted crystal.", "A powder's d is Kurtz and Perry's root mean square over orientations, which ignores phase matching. The largest d is a size, without its sign.", "A direction in square brackets is a lattice vector's.", "The tests that give the known error had no compound of Ho.", "The remaining notes are on the crystal's structure and ground state.", "Ho is calculated as trivalent, with its 4f electrons held in the core, so their moment and levels are left out. Its PAW file is pslibrary's, regenerated with an added f projector that was set by agreement with VASP.", "The gap in r²SCAN is usually too narrow, but the 4f levels that are left out, above all Pr's and Tb's, can really lie inside a wide gap, and make the real one narrower still."], "caution": "The crystal's structure or ground state is in some doubt; see the notes after the results.", "values": {"powder_d_pm_per_V": 7.13, "largest_d_with_pump_and_harmonic_polarised_alike_pm_per_V": 10.3, "light_polarised_for_that_d": "along [1 −1 0]", "d_pm_per_V": {"d22": -10.3}, "refractive_indices_for_light_polarised": {"across c": 2.803, "along c": 2.809}, "miller_ratio_pm_per_V": 0.022}, "structure": {"cell": {"a": 3.803, "c": 3.885}, "sites": [["Ho", "1a", 0, 0, 0], ["H", "1c", "1/3", "2/3", 0], ["Se", "1f", "2/3", "1/3", 0.5]], "relaxed_in": "r²SCAN", "starting_structure": "a calculated one from the Materials Project"}, "ground_state": {"method": "r²SCAN", "program": "our DFT code", "energy_above_hull_meV_per_atom": 0, "magnetic_order_without_4f_moments": "none"}, "notes_on_the_results": {"notes": ["Miller's ratio is the powder's d over the cube of the mean linear susceptibility. The run bounds its own numerical error at 0.04 pm/V in an entry of d.", "The remaining notes are on the crystal's structure and ground state.", "Learned potentials relaxed some other structures of this formula and put them higher, and DFT didn't calculate them, so one may still be lower."]}, "run_times": {"this_property": ["Our DFT code, r²SCAN DFPT Raman tensors and χ⁽²⁾ with their ground state (3 atoms, 6×6×6 k-mesh, 1,440-point non-uniform k-mesh for the field's response in a reduced basis): 2.5 min on 16 vCPUs (AMD EPYC)."]}}